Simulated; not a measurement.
{"formula": "LaTa6Sn6", "space_group": "P6/mmm", "property": "relaxed structure and formation energy", "method": {"name": "r²SCAN", "program": "dft", "known_error": "On alloys and other crystals with few anions or none in our tests, it missed measured formation enthalpies by 0.05 eV per atom and volumes by 1.5% on average. Its competing phases and elements may have used any of our builds. Put on one zero, their energies agreed within 0.13 meV per atom in nine of ten, but about one magnetic run in fifty ended in another state."}, "notes": ["A learned potential took the relaxation's first steps, and DFT finished it. No distortion of lower symmetry was looked for, except any that an order of spins or orbitals brings, so the crystal may be unstable against one.", "The values with spin–orbit coupling rest on a further run, with no atom moved. All the others leave it out.", "The hull is built from a list of measured and predicted phases of these elements, in the same method. Most of those were relaxed by a learned potential and then loosely by DFT, which in a few left the potential's cell as it was.", "In our tests the cohesive energies of 22 transition metals missed by 0.4 eV per atom on average, and a compound carries its elements' errors in proportion.", "The states at the Fermi level are averaged over about 0.1 eV.", "A label such as Sn1 counts that element's sites, in the structure's order.", "Our list of phases has no other structure of this formula, so none was compared.", "r²SCAN puts grey tin, the reference for Sn, about 0.1 eV per atom too far below white tin, the metal (against the real difference in Mehl et al., arXiv:2010.07168). So a metal's formation energy can be about 0.1 eV too high for each Sn atom, as our fit to measured intermetallics also finds, with a wide scatter. That changes its energy above the hull only where elemental Sn is a competing phase."], "structure": {"cell": {"a": 5.79, "c": 9.615}, "sites": [["La", "1a", 0, 0, 0], ["Ta", "6i", 0.5, 0, 0.2506], ["Sn", "2c", "1/3", "2/3", 0], ["Sn", "2d", "1/3", "2/3", 0.5], ["Sn", "2e", 0, 0, 0.3371]], "relaxed_in": "r²SCAN", "before_relaxation": {"source": "a guess, made by putting other elements into another crystal's structure, and relaxing or resizing it with learned potentials", "space_group": "P6/mmm", "cell": {"a": 5.759, "c": 9.67}, "sites": [["La", "1a", 0, 0, 0], ["Ta", "6i", 0.5, 0, 0.2495], ["Sn", "2c", "1/3", "2/3", 0], ["Sn", "2d", "1/3", "2/3", 0.5], ["Sn", "2e", 0, 0, 0.3329]]}}, "values": {"formation_energy_eV_per_atom": -0.235, "energy_above_hull_meV_per_atom": 0, "cohesive_energy_eV_per_atom": 5.71, "band_gap_eV": 0.0, "states_at_fermi_level_per_eV_per_atom": 0.2, "unenhanced_sommerfeld_coefficient_mJ_per_K2_per_mol_of_atoms": 0.46, "density_g_per_cm3": 11.52, "volume_Å3_per_atom": 21.48, "magnetic_order": "none", "formation_energy_with_spin_orbit_eV_per_atom": -0.242, "band_gap_with_spin_orbit_eV": 0.0, "states_at_fermi_level_with_spin_orbit_per_eV_per_atom": 0.21, "dimensions_of_bonding": 3, "is_polar": false, "nearest_neighbours_Å": {"Ta–Ta": 2.9, "Ta–Sn": 2.92, "La–Sn": 3.24}, "neighbours": {"La": "8 Sn (2 at 3.24 and 6 at 3.34 Å) and 12 Ta at 3.77 Å", "Ta": "4 Ta at 2.90 Å, 6 Sn (2 at 2.92, 2 at 2.93 and 2 at 3.01 Å) and 2 La at 3.77 Å [distorted icosahedron]", "Sn1": "6 Ta at 2.93 Å, 3 La at 3.34 Å and 3 Sn at 3.34 Å", "Sn2": "6 Ta at 2.92 Å and 3 Sn at 3.34 Å", "Sn3": "6 Ta at 3.01 Å, 1 Sn at 3.13 Å and 1 La at 3.24 Å"}, "lowest_mixture_of_other_formulas": [{"formula": "Ta13Sn3", "space_group": "Pmmm", "share_of_atoms": 0.568, "formation_energy_eV_per_atom": -0.091, "structure_is_from": "our own calculations"}, {"formula": "La2Sn5", "space_group": "Cmmm", "share_of_atoms": 0.269, "formation_energy_eV_per_atom": -0.641, "structure_is_from": "the Materials Project"}, {"formula": "Sn", "share_of_atoms": 0.163}], "energy_above_that_mixture_meV_per_atom": -10}, "notes_on_the_results": {"notes": ["The formation energy is relative to double hcp La, bcc Ta and grey Sn.", "The relaxed crystal is itself among the listed phases, one built by analogy with a form of YNb₆Sn₆.", "No lower state came from starting with parallel spins."]}, "run_times": {"relaxation_and_ground_state": ["The learned potential PET-MAD, first guess at the structure, which DFT may not use (13 atoms): 12 s on 4 vCPUs (Intel Xeon).", "r²SCAN single point, 5 runs (13 atoms): from 17 s (144 k-points, light settings) to 30 s (405 k-points) on 4 vCPUs (Intel Xeon), summing to 2.1 min.", "r²SCAN relaxation (13 atoms, 196 k-points, 5 steps): 11 s on 16 vCPUs (Intel Xeon).", "r²SCAN single point with band energies (13 atoms, 196 k-points, bands at 90 k-points): 16 s on 16 vCPUs (Intel Xeon).", "r²SCAN single point with density of states (13 atoms, 75 k-points, 600-point k-mesh for the density of states): 26 s on 4 vCPUs (Intel Xeon).", "r²SCAN+SOC single point with density of states (13 atoms, 75 k-points, 600-point k-mesh for the density of states): 31 s on 16 vCPUs (Intel Xeon).", "Together these used 26 vCPU-minutes."]}}